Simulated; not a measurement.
{"formula": "Rb4GaCl5", "space_group": "I4", "property": "effective masses", "method": {"name": "r²SCAN+rVV10 without spin–orbit coupling or phonons, as the bare bands' conductivity masses, averaged over each edge's carriers at 300 K", "program": "The DFT code and BoltzTraP2 26.3.1", "known_error": "In our tests against HSE06 with spin–orbit coupling, r²SCAN's mean masses were 8% off for the electrons of 12 semiconductors and 13% off for the holes of nine, which were mostly too light."}, "notes": ["A carrier's mass is the harmonic mean over directions.", "The distance to the next band is the least at one k-point, among the states within 0.1 eV of the edge.", "Coordinates of k are in the reciprocal axes of the conventional cell.", "The remaining notes are on the crystal's structure and ground state.", "The gap of a halide in r²SCAN+rVV10 is typically 25 to 35% too narrow, by our tests."], "structure": {"cell": {"a": 10.108, "c": 6.509}, "sites": [["Rb", "8c", 0.097, 0.2948, 0], ["Ga", "2a", 0, 0, 0.5261], ["Cl", "2a", 0, 0, 0.143], ["Cl", "8c", 0.0946, 0.2916, 0.5003]], "relaxed_in": "r²SCAN+rVV10", "starting_structure": "a calculated one from the Alexandria database"}, "values": {"electron_mass_mₑ": 0.86, "electron_masses_by_direction_mₑ": {"in the ab plane": 22, "along c": 0.3}, "electron_density_of_states_mass_mₑ": 5.7, "effective_density_of_conduction_states_at_300_K_per_cm3": 3.4e+20, "conduction_bottom_at": "zone-boundary point k = (0.5, 0, 0.5)", "distance_to_the_next_conduction_band_eV": 0.2, "hole_mass_mₑ": 2.1, "hole_masses_by_direction_mₑ": {"in the ab plane": 27, "along c": 0.72}, "hole_density_of_states_mass_mₑ": 5.9, "effective_density_of_valence_states_at_300_K_per_cm3": 3.6e+20, "valence_top_at": "zone-boundary point k = (0.5, 0.5, 0.5)", "distance_to_the_next_valence_band_eV": 1.48}, "ground_state": {"method": "r²SCAN+rVV10", "program": "dft", "energy_above_hull_meV_per_atom": 73, "magnetic_order": "none"}, "run_times": {"this_property": ["r²SCAN+rVV10 single point with band energies, 2 runs (10 atoms, 32 k-points): 10 s (bands at 1 k-point) and 21 s (bands at 28 k-points) on 4 vCPUs (Intel Xeon).", "r²SCAN+rVV10 single point with band energies, 5 runs (10 atoms, 32 k-points): from 17 s (bands at 263 k-points) to 35 s (bands at 320 k-points) on 16 vCPUs (Intel Xeon), summing to 2.1 min.", "BoltzTraP2, band interpolation and Boltzmann transport (10 atoms, 4 bands, 698 irreducible k-points): 16 s on 4 vCPUs (AMD EPYC).", "Together these used 36 vCPU-minutes."]}}